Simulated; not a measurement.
{"formula": "LaCu2Ge2", "space_group": "I4/mmm", "property": "vacancy", "of": {"defect": "Cu vacancy", "charge": 0}, "method": {"name": "r²SCAN supercell, relaxed in a fixed cell", "program": "dft", "known_error": "In 25 pure metals the vacancy's energy was 0.3 eV from the measured one on average and up to 1.1 eV off; no alloy or metallic compound was checked, and of magnetic compounds only two oxides, whose O vacancies were 0.3 and 0.9 eV too high."}, "notes": ["It is in a supercell of 50 atoms that repeats every 9.4 Å.", "In the compound the chemical potential of Cu is at most its element's, and wherever it is lower, the vacancy costs less by as much."], "caution": "The crystal's structure or ground state is in some doubt; see the notes after the results.", "structure": {"cell": {"a": 4.224, "c": 10.136}, "sites": [["La", "2a", 0, 0, 0], ["Cu", "4d", 0, 0.5, 0.25], ["Ge", "4e", 0, 0, 0.3743]], "relaxed_in": "r²SCAN", "starting_structure": "a calculated one from the Materials Project"}, "values": {"formation_energy_with_its_atom_put_in_its_element_eV": 0.87, "the_same_with_no_atom_moved_eV": 0.94, "element_as": "fcc Cu (space group Fm-3m)", "change_of_net_moment_muB": 0.0}, "ground_state": {"method": "r²SCAN", "program": "dft", "energy_above_hull_meV_per_atom": 0, "magnetic_order": "none"}, "notes_on_the_results": {"notes": ["Relaxing moves the nearest atoms: 4 Ge by 0.05 Å inwards.", "A learned potential (PET-OMat) gave DFT its first guess, and found no other low minimum by pushing the atoms around this vacancy.", "The remaining notes are on the crystal's structure and ground state.", "Learned potentials relaxed some other structures of this formula and put them higher, and DFT didn't calculate them, so one may still be lower."]}, "run_times": {"this_property": ["The learned potential PET-OMat, relaxations of a supercell with a vacancy (49 atoms, 1 defect position): 38 s on 16 vCPUs (AMD EPYC).", "r²SCAN relaxation in a fixed cell, 2 runs (18 k-points, 4 steps): 39 s (50 atoms) and 46 s (49 atoms) on 16 vCPUs (AMD EPYC).", "r²SCAN single point, 5 runs: from 32 s (5 atoms, 1,750 k-points) to 3.4 min (49 atoms, 175 k-points) on 16 vCPUs (AMD EPYC), summing to 7.0 min.", "r²SCAN single point (5 atoms, 180 k-points): 12 s on 4 vCPUs (AMD EPYC).", "Together these used 2.4 vCPU-hours.", "Its runs, timed or not, include those on the perfect crystal, but not any shared ones behind its element's energy."]}}